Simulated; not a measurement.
{"material": "Fe(110) on RuSi(110) (caesium chloride structure)", "family": "metal films on silicides and a germanide", "design": {"metal": "Fe(110)", "substrate": "RuSi(110)"}, "interface": "Fe(110) on RuSi(110) (caesium chloride structure)", "metal_structure": "bcc", "model": "A clean film on a clean face, at 0 K. It is strained to a common cell with at least six of its atoms to a layer, and never to a smaller one or a multiple of that, even where the two lattices match, so it usually meets the face at many different sites. The work of adhesion is the work to part them, or twice the metal's surface energy if that is less. The contact angle follows from it by the Young–Dupré equation.", "method": "r²SCAN+rVV10 with PAW at 450 eV, in the DFT code. The learned potential PET-MAD searched for the face's reconstruction and the film's placing, and DFT relaxed the lowest that it found, with the ceramic's lower half held and the film's outer layers rigid. There is no dipole correction. Each material's crystal and surface energy, and an insulator's band edges, were calculated once beforehand, and aren't among this design's timed runs.", "check_against_measurements": {"summary": "No measurement of wetting was found for these crystals, so the values are unchecked. On insulating oxides and halides, the same method's changes were 0.73 J/m² off, against 0.84 for predicting none.", "properties": {}}, "warnings": ["PET-MAD has no spin and distorts iron films, so this placing is little better than random. A defect left in the film can lower the work by about 0.25 J/m².", "The pair was screened for reactions by a potential with no spin, which can miss this metal's."], "caution": "Some of these results are doubtful; see the notes after them.", "work_of_adhesion_J_per_m2": 4.49, "work_to_part_J_per_m2": 4.49, "work_to_part_before_sides_relax_J_per_m2": 4.84, "work_to_part_by_PET_MAD_J_per_m2": 4.9, "given_back_as_sides_relax_J_per_m2": {"film": 0.31, "ceramic": 0.03}, "contact_angle_degrees": 54, "metal_surface_energy_J_per_m2": 2.84, "ceramic_surface_energy_mean_of_both_faces_J_per_m2": 2.08, "first_layer_above_highest_ceramic_atom_angstrom": 1.99, "first_layer_to_nearest_ceramic_atom": {"Fe–Si": {"least_angstrom": 2.42, "mean_angstrom": 2.63, "film_atoms": 6, "film_atoms_near_the_least": 3, "near_means_within_angstrom": 0.35}, "Fe–Ru": {"least_angstrom": 2.59, "mean_angstrom": 2.76, "film_atoms": 6, "film_atoms_near_the_least": 4, "near_means_within_angstrom": 0.35}}, "in_the_top_angstrom_of_a_cell_of_the_bare_face": "1 Si and 1 Ru", "area_angstrom2": 35.9, "film_principal_strains": [0.0187, 0.0187], "angle_as_laid_between_film_shortest_in_plane_bond_and_face_shortest_repeat_degrees": 15.8, "k_mesh": [5, 4, 1], "crystals": ["RuSi is indexed in Pm-3m, with a = 2.908 Å, as DFT relaxed it. It started from the Materials Project's entry mp-381, which PET-MAD relaxed first."], "structure_relaxed_by_PET_MAD": {"cell_angstrom": [[-4.113, 2.908, 0.0], [-4.113, -5.816, 0.0], [0.0, 0.0, 24.801]], "elements": ["Si", "Si", "Si", "Ru", "Ru", "Ru", "Si", "Si", "Si", "Ru", "Ru", "Ru", "Si", "Si", "Si", "Ru", "Ru", "Ru", "Si", "Si", "Si", "Ru", "Ru", "Ru", "Fe", "Fe", "Fe", "Fe", "Fe", "Fe", "Fe", "Fe", "Fe", "Fe", "Fe", "Fe", "Fe", "Fe", "Fe", "Fe", "Fe", "Fe", "Fe", "Fe", "Fe", "Fe", "Fe", "Fe"], "positions_angstrom": [[-6.166, -1.45, 5.5], [-6.166, -4.359, 5.5], [-2.054, -1.45, 5.5], [-4.112, -2.909, 5.63], [-4.112, 2.907, 5.63], [-4.112, -0.001, 5.63], [-4.113, -1.454, 7.602], [-4.113, -4.362, 7.602], [-4.113, 1.454, 7.602], [-6.169, -2.908, 7.602], [-2.056, -0.0, 7.602], [-2.056, -2.908, 7.602], [-6.17, -1.474, 9.615], [-2.057, 1.431, 9.681], [-2.043, -1.418, 9.645], [-4.144, -2.902, 9.623], [0.006, 0.01, 9.636], [-4.088, 0.006, 9.64], [-4.146, -1.44, 11.736], [-4.131, -4.358, 11.751], [-4.076, 1.4, 12.048], [-6.203, -2.915, 11.677], [-2.025, -0.019, 11.72], [-6.203, -0.02, 11.558], [-5.728, 1.134, 13.742], [-7.793, 2.588, 13.75], [-8.01, 0.033, 13.563], [-8.313, -2.632, 13.755], [-5.899, -1.35, 13.696], [-10.435, -1.273, 13.895], [-4.048, 1.306, 15.41], [-6.09, 2.705, 15.405], [-6.519, -0.089, 15.524], [-6.791, -2.523, 15.516], [-8.567, 1.32, 15.505], [-8.843, -1.096, 15.502], [-5.186, 0.938, 17.283], [-7.242, 2.392, 17.283], [-7.928, -0.031, 17.283], [-8.613, -2.455, 17.283], [-5.871, -1.485, 17.283], [-10.669, -1.001, 17.283], [-3.815, 1.423, 19.301], [-5.871, 2.877, 19.301], [-6.557, 0.453, 19.301], [-7.242, -1.97, 19.301], [-8.613, 1.907, 19.301], [-9.298, -0.516, 19.301]]}, "structure_relaxed_by_DFT": {"cell_angstrom": [[-4.113, 2.908, 0.0], [-4.113, -5.816, 0.0], [0.0, 0.0, 24.801]], "elements": ["Si", "Si", "Si", "Ru", "Ru", "Ru", "Si", "Si", "Si", "Ru", "Ru", "Ru", "Si", "Si", "Si", "Ru", "Ru", "Ru", "Si", "Si", "Si", "Ru", "Ru", "Ru", "Fe", "Fe", "Fe", "Fe", "Fe", "Fe", "Fe", "Fe", "Fe", "Fe", "Fe", "Fe", "Fe", "Fe", "Fe", "Fe", "Fe", "Fe", "Fe", "Fe", "Fe", "Fe", "Fe", "Fe"], "positions_angstrom": [[-6.166, -1.45, 5.5], [-6.166, -4.359, 5.5], [-2.054, -1.45, 5.5], [-4.112, -2.909, 5.63], [-4.112, 2.907, 5.63], [-4.112, -0.001, 5.63], [-4.113, -1.454, 7.602], [-4.113, -4.362, 7.602], [-4.113, 1.454, 7.602], [-6.169, -2.908, 7.602], [-2.056, 0.0, 7.602], [-2.056, -2.908, 7.602], [-6.172, -1.452, 9.632], [-2.062, 1.453, 9.634], [-2.06, -1.453, 9.639], [-4.125, -2.904, 9.624], [0.001, 0.003, 9.625], [-4.116, 0.001, 9.625], [-4.111, -1.459, 11.801], [-4.112, -4.363, 11.759], [-4.114, 1.46, 11.802], [-6.166, -2.908, 11.635], [-2.046, 0.006, 11.626], [-6.179, -0.008, 11.624], [-6.195, 1.446, 13.764], [-8.241, 2.901, 13.734], [-8.153, -0.094, 13.805], [-8.346, -2.818, 13.806], [-6.089, -1.509, 13.814], [-10.414, -1.402, 13.813], [-3.898, 1.262, 15.809], [-5.936, 2.733, 15.815], [-6.437, 0.154, 15.808], [-7.234, -2.194, 15.865], [-8.476, 1.622, 15.801], [-9.276, -0.725, 15.864], [-5.159, 0.692, 17.84], [-7.215, 2.146, 17.84], [-7.9, -0.277, 17.84], [-8.586, -2.701, 17.84], [-5.844, -1.731, 17.84], [-10.642, -1.247, 17.84], [-3.788, 1.177, 19.859], [-5.844, 2.631, 19.859], [-6.53, 0.207, 19.859], [-7.215, -2.216, 19.859], [-8.586, 1.662, 19.859], [-9.271, -0.762, 19.859]]}, "notes_on_the_results": {"warnings": ["The first layer's atoms have moved sideways against one another by 0.6 Å in rms, so that layer has turned or rearranged under the rest of the film, and the results are for that structure. In PET-MAD this placing takes 4.90 J/m² to part, against a median of 4.90 for all 16.", "Relaxed from where they part, the two sides would give 4.77 J/m². The work to part is less, since a side lies lower when it's relaxed as it was first made.", "The ceramic itself would cleave for less than the work of adhesion, at 4.16 J/m²."]}, "run_times": ["search of a film's placings with PET-MAD (48 atoms): 40 s on 16 vCPUs (AMD EPYC).", "r²SCAN+rVV10 relaxation of a slab, 5 runs (24 to 48 atoms): 32 to 792 s each on 16 vCPUs (AMD EPYC, Intel Xeon)."]}